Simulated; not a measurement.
{"formula": "Sr2GaTiO6", "space_group": "Fm-3m", "property": "magnetic ground state among collinear orders", "method": {"name": "r²SCAN", "program": "dft", "known_error": "On oxides and halides that come out as metals without a U in our tests, it told rightly whether a magnet has a net moment or is an antiferromagnet in 25 of 44, and gave moments to 32 of 38 that have no magnetic order. Its competing phases and elements may have used any of our builds. Put on one zero, their energies agreed within 0.13 meV per atom in nine of ten, but about one magnetic run in fifty ended in another state."}, "notes": ["The moments are spins alone, and a site's is that within a sphere whose radius is about 0.4 of its atom's shortest bond.", "r²SCAN can give a metal moments that are too large, or that the real one lacks, and can choose the wrong order."], "caution": "Some of these results are doubtful; see the notes after them.", "values": {"magnetic_order": "ferromagnetic", "kind_of_order_is_decided_in_this_method": false, "net_moment_μB_per_formula_unit": 1.0, "magnetisation_T": 0.097, "site_moments_μB": {"Ti": -0.04, "O": 0.17}, "spin_polarisation_at_fermi_level_percent": -87, "list_of_orders": [{"order": "parallel spins", "energy_meV_per_magnetic_atom": 0}, {"order": "no moments", "energy_meV_per_magnetic_atom": 3.1}]}, "structure": {"cell": {"a": 7.812}, "sites": [["Sr", "8c", 0.25, 0.25, 0.25], ["Ga", "4a", 0, 0, 0], ["Ti", "4b", 0.5, 0.5, 0.5], ["O", "24e", 0.2511, 0, 0]], "relaxed_in": "r²SCAN", "starting_structure": "a calculated one from the Alexandria database"}, "ground_state": {"method": "r²SCAN", "program": "dft", "energy_above_hull_meV_per_atom": 69}, "notes_on_the_results": {"notes": ["By their coarse meshes of k-points, the list's energies can be several meV off.", "The polarisation is averaged over about 0.1 eV, and is negative since it favours the minority spin.", "The magnetic order is undecided, since the lowest states are too close to rank with confidence. One of them has no moments, and the values are for another.", "This is the lowest state found from ten collinear starts. The list's distances and energies, per O, are from rougher runs with fewer k-points, on the structure relaxed from parallel spins. With the full k-points, and relaxed only where that promised a gain, the best other state lies 3.0 meV per O higher.", "The majority spin has a gap of 3.92 eV, with the Fermi level within 0.05 eV of its lower edge. The crystal's carriers and moments are those of holes in its anions' p bands. A functional without exact exchange spreads such holes too far, and so can a hybrid on the same symmetric structure. A real crystal would probably trap them, on single anions or in bonds between two, and not be a magnetic metal."]}}